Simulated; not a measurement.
{"material": "amorphous Hf₂Nb₂O₉ on 4H-SiC", "family": "amorphous insulators on GaN and silicon carbide", "design": {"channel": "4H-SiC", "host": "Hf", "guest": "Nb", "share": 0.5, "nitrogen": 0}, "what": "one cell of amorphous Hf₂Nb₂O₉", "formula": "Hf16Nb16O72", "method": "Quenched from the melt with the learned potential PET-MAD, which also gave the vibrations, and relaxed with its cell in r²SCAN (our DFT code). The gap with vibrations is from one snapshot, so its difference from the gap at rest is noisy. A gap is at Γ. It passes over one filled level for every 20 anions, and up to as many empty ones that are spread over fewer than ten atoms. The number of empty levels that are passed over is 2 in r²SCAN, 2 in HSE06, and in dielectric-dependent PBE0 2 at rest and 4 in the snapshot. So those four gaps may not all end on the same level. With 2 empty levels passed over in each, and the same filled ones, the gaps would be 3.91, 4.97, 5.76 and 5.60 eV. Our DFT code is version 0.2.0, and VASP is version 6.6.1, in our patched build r10. PET-MAD gives forces in two ways, as the gradient of its energy and by a quicker direct prediction, which needn't agree with it. This cell was quenched with the gradient, and the glasses in the method's own check against measurements with the direct forces. The optical permittivity is from r²SCAN in VASP.", "check_against_measurements": {"summary": "Barriers for holes were compared with 18 photoemission values from three groups, mostly of simple oxides on GaN. A change of insulator within one group's values was 0.63 eV off, against 1.03 eV for predicting no change, but among the metal oxides alone it was hardly better than predicting no change. Barriers for electrons failed the same check (1.6 eV off, no better than no change), and oxynitrides, the interface's own dipole and the other properties are unchecked.", "properties": {"barrier for holes": {"bar": "missed, with an error in a change of 0.63 eV, where 0.5 was allowed and predicting no change gives 1.03", "least_change_taken_as_resolved": "0.65 eV"}}, "failed": {"barrier for electrons": "an error in a change of 1.63 eV, against a bar of 0.50 and 1.60 for predicting no change"}}, "known_limit": "Against 12 measured cases on GaN and SiC, ten of this method's conduction edges were within about 0.8 eV, as often high as low. MgO's was about 3 eV too low, and that of an oxide of Al and Ti 1.5 eV too high. So a change in the barrier for electrons between insulators was no better than predicting none.", "caveats": ["By our own rule, a cell is partly crystallised if its cations' strongest Bragg peak is over half a perfect crystal's. Glassy ones have 0.15 to 0.4 of it, and some lie between.", "The hybrid's gaps of these glasses can miss those of real films by about 2 eV either way. Silica's is 9.9 eV against a measured 8.9 (Afanas'ev and Stesmans, 2000), and MgO's barriers on GaN are 2.3 eV for holes and 0.1 for electrons, against a measured 1.2 and 2.8 (Supardan and colleagues, 2019)."], "quench_ps": 13.8, "partly_crystallised": false, "density_g_cm3": 5.945, "optical_permittivity_zz": 3.966, "gap_ev": {"r2scan": 3.908, "hse06": 4.973, "dielectric_dependent_pbe0": 5.762, "dielectric_dependent_pbe0_with_vibrations": 5.692}, "cations": {"Hf": {"anions_around": 6.5, "median_bond_angstrom": 2.116}, "Nb": {"anions_around": 5.312, "median_bond_angstrom": 1.926}}, "largest_force_left_ev_angstrom": 0.04, "structure_from_learned_potential": {"lattice_angstrom": [[11.547, 0.0, 0.0], [0.0, 11.547, 0.0], [0.0, 0.0, 11.547]], "sites_fractional": [["O", 0.7563, 0.1997, 0.2331], ["Hf", 0.6264, 0.8052, 0.9961], ["Nb", 0.9897, 0.7275, 0.405], ["Hf", 0.2435, 0.8086, 0.3919], ["O", 0.0325, 0.0028, 0.8129], ["O", 0.5509, 0.6404, 0.5466], ["O", 0.161, 0.2231, 0.773], ["Hf", 0.9436, 0.1729, 0.5095], ["Hf", 0.6483, 0.0956, 0.92], ["O", 0.4955, 0.5192, 0.034], ["O", 0.93, 0.4748, 0.6971], ["O", 0.8738, 0.0206, 0.0949], ["Hf", 0.5746, 0.4721, 0.5995], ["Nb", 0.2506, 0.1855, 0.1477], ["O", 0.5592, 0.7002, 0.8743], ["O", 0.2827, 0.674, 0.5024], ["O", 0.2922, 0.0092, 0.7346], ["O", 0.9356, 0.2936, 0.0962], ["Nb", 0.5053, 0.8, 0.5323], ["O", 0.8523, 0.3327, 0.4239], ["Nb", 0.6292, 0.0742, 0.2033], ["Hf", 0.4198, 0.0645, 0.4041], ["O", 0.5977, 0.9195, 0.8588], ["O", 0.7172, 0.9777, 0.2938], ["O", 0.7399, 0.2595, 0.9081], ["O", 0.3267, 0.0738, 0.0657], ["O", 0.1207, 0.1128, 0.1977], ["O", 0.188, 0.314, 0.0661], ["O", 0.9647, 0.328, 0.8648], ["Hf", 0.7295, 0.6603, 0.4352], ["O", 0.8819, 0.5864, 0.3764], ["O", 0.739, 0.5175, 0.5328], ["Nb", 0.8488, 0.6375, 0.028], ["O", 0.7472, 0.1445, 0.4733], ["O", 0.8072, 0.03, 0.8763], ["O", 0.8863, 0.1707, 0.6793], ["O", 0.4965, 0.1085, 0.8334], ["Hf", 0.086, 0.7654, 0.1372], ["O", 0.4886, 0.7888, 0.1088], ["O", 0.8393, 0.805, 0.399], ["O", 0.8956, 0.988, 0.5469], ["O", 0.0236, 0.3271, 0.5578], ["Nb", 0.4401, 0.9575, 0.8075], ["O", 0.0796, 0.6716, 0.7526], ["O", 0.4606, 0.4527, 0.2635], ["O", 0.62, 0.1881, 0.0701], ["Hf", 0.9168, 0.4754, 0.5155], ["O", 0.2605, 0.8535, 0.2034], ["O", 0.5597, 0.1725, 0.3232], ["Hf", 0.7391, 0.9559, 0.4688], ["O", 0.6749, 0.8044, 0.5287], ["O", 0.0666, 0.9263, 0.0662], ["Nb", 0.7079, 0.2669, 0.3793], ["O", 0.6845, 0.3948, 0.7118], ["O", 0.3752, 0.898, 0.942], ["O", 0.2468, 0.416, 0.3888], ["O", 0.2024, 0.6722, 0.0606], ["O", 0.8325, 0.6057, 0.8451], ["O", 0.0119, 0.8769, 0.2787], ["Hf", 0.9358, 0.9175, 0.9489], ["O", 0.4231, 0.7957, 0.3966], ["O", 0.468, 0.9985, 0.2301], ["O", 0.8878, 0.8449, 0.7642], ["O", 0.3956, 0.2007, 0.4969], ["O", 0.0917, 0.8099, 0.4936], ["Nb", 0.9819, 0.0206, 0.2142], ["Nb", 0.8455, 0.016, 0.7083], ["Nb", 0.0436, 0.3728, 0.0032], ["Nb", 0.1464, 0.0751, 0.7196], ["O", 0.1474, 0.4489, 0.8769], ["O", 0.5898, 0.3575, 0.4536], ["Hf", 0.4059, 0.3427, 0.4003], ["O", 0.0032, 0.7396, 0.9584], ["O", 0.0067, 0.5268, 0.0256], ["Hf", 0.0812, 0.3704, 0.7233], ["O", 0.406, 0.4551, 0.5337], ["Hf", 0.7617, 0.3055, 0.0793], ["O", 0.0956, 0.0979, 0.5716], ["O", 0.6909, 0.6491, 0.0783], ["O", 0.8954, 0.6774, 0.5757], ["Hf", 0.8046, 0.412, 0.8237], ["O", 0.6238, 0.6328, 0.3021], ["O", 0.0695, 0.5634, 0.4856], ["Nb", 0.2345, 0.5217, 0.511], ["O", 0.6834, 0.4094, 0.2041], ["O", 0.7889, 0.4631, 0.9983], ["O", 0.2777, 0.9734, 0.4218], ["O", 0.7017, 0.0018, 0.655], ["O", 0.4893, 0.4928, 0.7582], ["O", 0.8008, 0.8054, 0.9867], ["Nb", 0.3824, 0.9088, 0.1167], ["O", 0.6217, 0.9768, 0.0612], ["O", 0.9463, 0.1056, 0.3455], ["O", 0.9235, 0.686, 0.1601], ["Nb", 0.9246, 0.6895, 0.7326], ["Nb", 0.457, 0.5801, 0.884], ["Hf", 0.1463, 0.6194, 0.9102], ["O", 0.3386, 0.2118, 0.2765], ["O", 0.5471, 0.9697, 0.4794], ["O", 0.311, 0.6383, 0.8588], ["O", 0.123, 0.6975, 0.302], ["O", 0.4459, 0.8504, 0.6748], ["O", 0.2071, 0.4633, 0.6579], ["Nb", 0.575, 0.5279, 0.1868]]}, "structure_after_r2scan": {"lattice_angstrom": [[11.563, -0.015, -0.24], [-0.015, 11.415, 0.069], [-0.24, 0.069, 11.632]], "sites_fractional": [["O", 0.7575, 0.2001, 0.2319], ["Hf", 0.6216, 0.8027, 0.9993], ["Nb", 0.9894, 0.7277, 0.3994], ["Hf", 0.2439, 0.808, 0.3939], ["O", 0.0274, 0.0024, 0.8169], ["O", 0.5575, 0.6418, 0.5483], ["O", 0.162, 0.2197, 0.7807], ["Hf", 0.9433, 0.1741, 0.5106], ["Hf", 0.6474, 0.0963, 0.9197], ["O", 0.4997, 0.5123, 0.0294], ["O", 0.9332, 0.4756, 0.7003], ["O", 0.8671, 0.0253, 0.0931], ["Hf", 0.5769, 0.4712, 0.597], ["Nb", 0.2464, 0.1771, 0.1462], ["O", 0.5526, 0.7008, 0.8754], ["O", 0.2834, 0.6736, 0.5089], ["O", 0.2863, 0.9992, 0.746], ["O", 0.9372, 0.2942, 0.0985], ["Nb", 0.51, 0.8037, 0.5319], ["O", 0.8542, 0.334, 0.4216], ["Nb", 0.629, 0.0759, 0.1991], ["Hf", 0.4215, 0.0679, 0.397], ["O", 0.6025, 0.9203, 0.8575], ["O", 0.7193, 0.9773, 0.2891], ["O", 0.7412, 0.2617, 0.9118], ["O", 0.3131, 0.0612, 0.066], ["O", 0.1159, 0.1151, 0.2036], ["O", 0.1877, 0.3075, 0.0619], ["O", 0.9652, 0.323, 0.8665], ["Hf", 0.7312, 0.6622, 0.4384], ["O", 0.8796, 0.5875, 0.3777], ["O", 0.7413, 0.5141, 0.5322], ["Nb", 0.8499, 0.6387, 0.028], ["O", 0.7496, 0.1469, 0.4667], ["O", 0.805, 0.0353, 0.8723], ["O", 0.8862, 0.1763, 0.6759], ["O", 0.4946, 0.1078, 0.8308], ["Hf", 0.0885, 0.7666, 0.1374], ["O", 0.492, 0.7784, 0.1186], ["O", 0.8399, 0.808, 0.3971], ["O", 0.8952, 0.9874, 0.5525], ["O", 0.026, 0.3286, 0.5619], ["Nb", 0.4425, 0.9531, 0.8076], ["O", 0.0766, 0.6818, 0.758], ["O", 0.4586, 0.4575, 0.2596], ["O", 0.6188, 0.1905, 0.0666], ["Hf", 0.9181, 0.4758, 0.5182], ["O", 0.2611, 0.8514, 0.2065], ["O", 0.5633, 0.1733, 0.3174], ["Hf", 0.7422, 0.9582, 0.4641], ["O", 0.68, 0.8071, 0.5286], ["O", 0.0605, 0.9306, 0.0707], ["Nb", 0.706, 0.2737, 0.3732], ["O", 0.6874, 0.392, 0.7114], ["O", 0.389, 0.8907, 0.9456], ["O", 0.241, 0.4175, 0.3894], ["O", 0.2075, 0.6827, 0.0586], ["O", 0.8312, 0.6052, 0.8429], ["O", 0.0088, 0.8732, 0.2761], ["Hf", 0.93, 0.9209, 0.9499], ["O", 0.4236, 0.7903, 0.3979], ["O", 0.4691, 0.9964, 0.2265], ["O", 0.88, 0.8457, 0.7641], ["O", 0.4035, 0.2035, 0.4903], ["O", 0.0925, 0.8092, 0.4903], ["Nb", 0.9766, 0.0216, 0.2154], ["Nb", 0.8407, 0.0206, 0.7075], ["Nb", 0.0421, 0.3714, 0.005], ["Nb", 0.1431, 0.0708, 0.7271], ["O", 0.1457, 0.4502, 0.8802], ["O", 0.5896, 0.3607, 0.4482], ["Hf", 0.4012, 0.3492, 0.3953], ["O", 0.9989, 0.7425, 0.9626], ["O", 0.011, 0.5292, 0.0246], ["Hf", 0.0846, 0.37, 0.7285], ["O", 0.4069, 0.4562, 0.5316], ["Hf", 0.7621, 0.3077, 0.081], ["O", 0.0952, 0.0973, 0.5778], ["O", 0.6923, 0.648, 0.0795], ["O", 0.8938, 0.6775, 0.5757], ["Hf", 0.8078, 0.4131, 0.8246], ["O", 0.6255, 0.6341, 0.3024], ["O", 0.0696, 0.5646, 0.488], ["Nb", 0.2338, 0.5199, 0.5153], ["O", 0.6823, 0.4093, 0.2071], ["O", 0.7923, 0.4652, 0.0003], ["O", 0.2815, 0.9747, 0.4187], ["O", 0.6978, 0.009, 0.6486], ["O", 0.4934, 0.4929, 0.7536], ["O", 0.7959, 0.8065, 0.985], ["Nb", 0.384, 0.8985, 0.1191], ["O", 0.616, 0.976, 0.0601], ["O", 0.9452, 0.0995, 0.349], ["O", 0.9266, 0.6806, 0.1616], ["Nb", 0.9206, 0.6911, 0.7322], ["Nb", 0.4567, 0.5737, 0.8797], ["Hf", 0.1462, 0.6219, 0.9122], ["O", 0.3417, 0.21, 0.2717], ["O", 0.5508, 0.9692, 0.471], ["O", 0.309, 0.6309, 0.8588], ["O", 0.1249, 0.6965, 0.3024], ["O", 0.4495, 0.855, 0.6704], ["O", 0.2117, 0.4591, 0.6616], ["Nb", 0.574, 0.5312, 0.1858]]}, "run_times": ["r²SCAN and HSE06 on the channel's crystal in our DFT code (8 atoms): 8 s on 16 vCPUs (Intel Xeon).", "melt and quench of the insulator on the channel with PET-MAD, 10 runs (271 atoms): 576 to 1,947 s each on 16 vCPUs (AMD EPYC, Intel Xeon).", "r²SCAN relaxation of the stack in our DFT code, 10 runs (367 atoms): 253 to 1,104 s each on 16 vCPUs (AMD EPYC, Intel Xeon).", "melt, quench and vibrations of the glass with PET-MAD, on its energy's gradient, 6 runs (104 atoms): 3,554 to 3,708 s each on 4 vCPUs (AMD EPYC).", "r²SCAN relaxation of the glass in our DFT code, 6 runs (104 atoms): 164 to 990 s each on 16 vCPUs (AMD EPYC, Intel Xeon).", "levels of the glass in our DFT code, once with HSE06 and twice with dielectric-dependent PBE0, 6 runs (104 atoms): 339 to 436 s each on 16 vCPUs (AMD EPYC)."]}